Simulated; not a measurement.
{"reaction": "[Cd(HO₂)₂(H₂O)₅] + HO₂⁻ ⇌ [Cd(HO₂)₃(H₂O)₂]⁻ + 3 H₂O", "what": "Binding of HO₂⁻, to give Cd(II) with 3 × peroxide, at a net charge of −1", "ligand": {"name": "peroxide", "as_a_neutral_molecule": "H₂O₂", "SMILES_without_its_movable_protons,_and_with_its_donors_numbered": "[O-:1][O-:2]"}, "about": "An equilibrium in water at 25 °C and infinite dilution, of the sort that decides what wet etches, cleans and polishes dissolve and keep in solution. A complex here has one central atom, and is given in its lowest form found, with whatever number of bound waters that has. Ions and ligands are crossed to fill series, so many of these species would really precipitate, polymerise or react further, or form too slowly to be seen, and none of that is considered.", "series": ["Binding of HO₂⁻, to give M(II) with 3 × peroxide, at a net charge of −1", "Binding of L, with a charge of −1, to give Cd(II) with 3 × L, at a net charge of −1", "Binding of HO₂⁻, to give Cd(II) with n × peroxide, at a net charge of +2 − n"], "method": {"solvent": "There are two models of the water, both inside a continuum. The fuller one gives each solute 12 explicit outer waters, beyond any that are bound to its centre. The other has no outer waters. The continuum has no hydrogen bonds, and hydrates small or highly charged ions too weakly, so without outer waters a reaction that neutralises charge is often too favourable by many powers of ten.", "structures": "The learned potential OrbMol-v2, with a cheap continuum and corrections from DFT, searched the number of bound waters, the donors, the protons' places, the shape and the conformation. The lowest forms were then relaxed in B3LYP-D4 by PySCF, in C-PCM water with SMD's radii, with def2-SVP on H to F, def2-TZVP on heavier atoms (less the main groups' f functions), and diffuse functions on N, chalcogens and halogens. They were ranked by their free energy in ωB97M-V, the main method, less 8 kJ/mol for each bound water, which is our estimate of its gain from outer waters. The lowest was given outer waters, as were any close second and any likely form with one or two more bound waters, which may last only among outer ones. The lowest of those was then taken, by that method and the potential's vibrations, or by DFT's own where those were in doubt. It's used in every method. The model with no outer waters uses the form from which that cluster was begun, which needn't be its own lowest. Except under its clusters, a species is described below as it is with no outer waters.", "outer_waters": "The learned potential searched about 250 arrangements of the outer waters on that form, and B3LYP-D4 relaxed the whole of the likeliest cluster in which the solute keeps its protons and ligands. Its vibrations are from one-sided differences of DFT's forces, less the potential's estimate of their anharmonic error. A solute X has the chemical potential of X(H₂O)₁₂, less that of (H₂O)₁₂ at a twelfth of the liquid's concentration. One minimum so stands for the liquid's many arrangements. Bound waters may come off as it relaxes, which leaves more than 12 outer ones, and those further ones are subtracted at water's own chemical potential. The solute's conformation isn't searched again among the waters, so it may keep an inner hydrogen bond that they would really open. A free ligand, or an ion with only water's ligands, usually has the mean of two or three independent searches. Any CCSD(T) value with outer waters is ωB97M-V's, plus what CCSD(T) changes in the reaction without them, in which each proton is for this counted as H₃O⁺ less H₂O. There is none if a species has another form among the waters.", "free_energies": "All methods share the terms for nuclear motion: a rigid rotor with B3LYP-D4's unscaled harmonic vibrations, from differences of its forces, with Grimme's free-rotor entropy for modes under about 100 cm⁻¹. Small imaginary wavenumbers, which waters' nearly free turns often give, count as real. The terms include the spin's multiplicity and the symmetry number, which for a complex and its clusters is that of its donors on the nearest ideal polyhedron, halved if it's chiral and its ligand isn't. A linear complex has the whole molecule's, if that is larger. Other forms, conformers and orbital degeneracy aren't counted. Solutes are at 1 mol/L, and water is the pure liquid.", "energies": "Final energies are single points by PySCF, in the def2-TZVPD basis with density fitting, in SMD's continuum of water at 25 °C, with SMD18's radii for Br and I and at least 2 Å for each metal. Elements past Kr have def2's scalar-relativistic core potentials, and there is no other relativity, no spin–orbit coupling and no counterpoise correction. The second continuum is C-PCM, with 1.2 times the van der Waals radii (1.32 Å for H, and at least 2.4 Å for metals) and no surface tensions. The values in a vacuum are on the same structures. There most ions with two or more negative charges don't bind their last electrons, which only the basis holds in. CCSD(T) is a composite estimate of its basis limit in a vacuum, with ωB97M-V's solvation energy added: Hartree–Fock in quadruple zeta, MP2's correlation extrapolated from triple and quadruple zeta (both by PySCF), and Psi4's DLPNO-CCSD(T) less its local MP2 in triple zeta, with its normal cut-offs, but for a tight one on pairs and looser ones on triples. The bases are jun-cc-pV(n+d)Z for H, B to F and Al to Cl, cc-pwCVnZ for the d block, and aug-cc-pwCVnZ less its highest diffuse shell for the heavier p block, with core potentials from Cu on. The d block's outer cores and the heavier p block's d shells are correlated, and other cores are frozen. On 14 small reactions of ours, the local approximation was 0.014 eV (0.6% of their mean size) from canonical CCSD(T) on average, and at most 0.04 eV (3%), and bound every complex a little too weakly.", "water": "With outer waters, a water molecule's chemical potential is the step from (H₂O)₁₂ to (H₂O)₁₃, by the means of about 16 searches of each. Without them, it's that of one molecule in the continuum, at 55.34 mol/L.", "properties": "Charges, spins and Wiberg's bond orders are of ωB97M-V's orbitals in SMD, in intrinsic atomic orbitals that are built on the free atoms' Hartree–Fock orbitals. The frontier levels are that calculation's too, where the lowest empty one is often a diffuse state, and the dipole is about the centre of mass.", "tests": "Of 464 species that were searched again with twice the starts, 13 came out over 14 kJ/mol lower with outer waters, which is 2.5 powers of ten in a constant, and 13 as much higher. The largest fall was 25 kJ/mol. Of 925 searches of outer waters on ions that had several, 1 ended over 25 kJ/mol above their middle one, or the lower of two. Such a stray is left out, but wouldn't be noticed in a complex with a ligand, which nearly always has only one. In 189 reactions with no outer waters, ωB97M-V/def2-QZVPPD was 2.9 kJ/mol from the main method on average (4.2% of their free energies' mean size). In 189 reactions with no outer waters, ωB97M-V by Psi4 was 0.9 kJ/mol from the main method on average (1.3% of their free energies' mean size).", "runs": "The runs below include those on rival forms, whose warnings needn't apply to the forms that are used."}, "results": [{"model": "with 12 outer waters", "equation": "[Cd(HO₂)₂(H₂O)₅] + HO₂⁻ ⇌ [Cd(HO₂)₃(H₂O)₂]⁻ + 3 H₂O", "known_error": "Against 553 binding constants that were measured, or follow from measured constants, ωB97M-V's values with 12 outer waters were 2.5 powers of ten off on average (50% of their mean size), with a mean error of +1.8. The other methods' average misses were: PBE0-D3(BJ) 3.3, r²SCAN-D4 2.9, CCSD(T) 2.5 (on 131). Between like-charged cases that differ only in the ion or the ligand, the 2741 changes were off by 67% of their measured mean size, and 92% of the 1754 of a power of ten or more had the right sign. Within one oxidation state, the 2708 changes were off by 67% of their measured mean size, and 92% of the 1736 of a power of ten or more had the right sign. The check of ωB97M-V, whose marks were 2 powers of ten, 50% and 85%, was missed. For the 172 with a ligand that we class, like this one, as binding by two donors, the mean error was +2.3, with a standard deviation of 1.8. For the 16 with this case's charges, the mean error was −0.1, with a standard deviation of 2.0. For the 25 with this ion, the mean error was +1.1, with a standard deviation of 2.6. Too few have this ligand to give an error for those.", "scatter": "Independent searches of one solute's outer waters scatter by about 6 kJ/mol, which here is a standard deviation of about 1.5 in the value.", "log₁₀ K of binding": {"ωB97M-V": -3.4, "PBE0-D3(BJ)": 0.1, "r²SCAN-D4": -3.8}, "agreement": "The 3 methods differ in sign, and span 3.9, or 115% of ωB97M-V's value. They share the structures and the model of the water, whose errors aren't in that spread."}, {"model": "with no outer waters", "equation": "[Cd(HO₂)₂(H₂O)₄] + HO₂⁻ ⇌ [Cd(HO₂)₃(H₂O)₂]⁻ + 2 H₂O", "known_error": "Against 553 binding constants that were measured, or follow from measured constants, ωB97M-V's values with no outer waters were 9.3 powers of ten off on average (185% of their mean size), with a mean error of +9.3. The other methods' average misses were: PBE0-D3(BJ) 10.0, r²SCAN-D4 10.1, LC-ωPBE-D3(BJ) 10.4, CCSD(T) 9.1 (on 188). Between like-charged cases that differ only in the ion or the ligand, the 2741 changes were off by 121% of their measured mean size, and 93% of the 1754 of a power of ten or more had the right sign. Within one oxidation state, the 2708 changes were off by 120% of their measured mean size, and 93% of the 1736 of a power of ten or more had the right sign. The check of ωB97M-V, whose marks were 2 powers of ten, 50% and 85%, was missed. For the 172 with a ligand that we class, like this one, as binding by two donors, the mean error was +9.8, with a standard deviation of 4.6. For the 16 with this case's charges, the mean error was +8.7, with a standard deviation of 4.2. For the 25 with this ion, the mean error was +6.9, with a standard deviation of 4.5. Too few have this ligand to give an error for those.", "log₁₀ K of binding": {"ωB97M-V": 6.7, "PBE0-D3(BJ)": 7.9, "r²SCAN-D4": 7.5, "LC-ωPBE-D3(BJ)": 7.5, "CCSD(T)": 7.7}, "agreement": "The 5 methods agree in sign, and span 1.2, or 18% of ωB97M-V's value. They share the structures and the model of the water, whose errors aren't in that spread.", "in_another_continuum": {"ωB97M-V in C-PCM": 10.1}}], "free_energy's_parts_kJ_per_mol": {"ωB97M-V energy in a vacuum": -157.6, "ωB97M-V SMD solvation": 131.8, "B3LYP-D4 nuclear motion, with spin and symmetry": -12.5, "total with no outer waters": -38.3, "ωB97M-V change to the model with outer waters": 57.9, "total with 12 outer waters": 19.6}, "species": [{"species": "[Cd(HO₂)₂(H₂O)₄]", "spin": "singlet", "coordination_number": 6, "shape": "octahedral", "opposite_each_other": ["H₂O and H₂O", "H₂O and H₂O", "O of HO₂ and O of HO₂"], "bonds_to_the_centre": [{"donor": "O of HO₂", "B3LYP-D4_lengths_Å": [2.199, 2.21], "ωB97M-V_bond_orders": [0.2, 0.19]}, {"donor": "H₂O", "B3LYP-D4_lengths_Å": [2.423, 2.425, 2.483, 2.51], "ωB97M-V_bond_orders": [0.08, 0.08, 0.07, 0.07]}], "ωB97M-V_charges_e": {"Cd": 1.55, "HO₂, on average": -0.79, "H₂O, on average": 0.01}, "the_ligands'_movable_protons_are_on": {"O": 2}, "most_positive_proton": {"on": "O", "ωB97M-V_charge_e": 0.427, "B3LYP-D4_bond_length_Å": 0.971}, "ωB97M-V_levels_eV": {"highest filled": -9.086, "lowest empty": 0.599}, "ωB97M-V_dipole_D": 5.78, "ωB97M-V_SMD_solvation_energy_kJ_per_mol": -158.3, "CCSD_T1_diagnostic": 0.0141, "B3LYP-D4_zero_point_energy_kJ_per_mol": 337.5, "symmetry_number": 8, "searched": {"relaxations by the learned potential": 528, "constitutions ranked by DFT": 51, "forms that DFT began to relax": 17}, "other_forms": [{"form": "[Cd(HO₂)₂(H₂O)₃]", "spin": "singlet", "shape": "square pyramidal", "donors": {"O of HO₂": 2, "H₂O": 3}, "the_ligands'_movable_protons_are_on": {"O": 2}, "free_energy_above_it_with_no_outer_waters_kJ_per_mol": {"ωB97M-V": -4.1, "PBE0-D3(BJ)": -10.0, "r²SCAN-D4": -3.0, "LC-ωPBE-D3(BJ)": -10.6}}, {"form": "[Cd(HO₂)(H₂O₂)(OH)(H₂O)₂]", "spin": "singlet", "shape": "square pyramidal", "donors": {"O of HO₂": 1, "OH of H₂O₂": 1, "H₂O": 2, "OH": 1}, "the_ligands'_movable_protons_are_on": {"O": 2, "O, bound to the centre": 1}, "free_energy_above_it_with_no_outer_waters_kJ_per_mol": {"ωB97M-V": -3.8, "PBE0-D3(BJ)": -12.7, "r²SCAN-D4": -3.4, "LC-ωPBE-D3(BJ)": -13.4}}], "forms_compared_with_outer_waters": {"about": "Each is from its own search, and as DFT left it. Their free energies are by ωB97M-V and the learned potential's vibrations, and are unsure by about 10 kJ/mol. ", "forms": [{"form": "[Cd(HO₂)₂(H₂O)₅]", "spin": "singlet", "shape": "capped trigonal prismatic", "donors": {"O of HO₂": 2, "H₂O": 5}, "the_ligands'_movable_protons_are_on": {"O": 2}, "free_energy_kJ_per_mol": 0}, {"form": "[Cd(HO₂)₂(H₂O)₄]", "spin": "singlet", "shape": "octahedral", "donors": {"O of HO₂": 2, "H₂O": 4}, "the_ligands'_movable_protons_are_on": {"O": 2}, "free_energy_kJ_per_mol": 12}]}, "its_clusters_with_outer_waters": [{"its_form_in_this_cluster": {"form": "[Cd(HO₂)₂(H₂O)₅]", "spin": "singlet", "shape": "capped trigonal prismatic", "donors": {"O of HO₂": 2, "H₂O": 5}, "the_ligands'_movable_protons_are_on": {"O": 2}}, "hydrogen_bonds_given_to_the_outer_waters": 9, "hydrogen_bonds_taken_from_them": 7, "ωB97M-V_charge_on_them_e": -0.05, "B3LYP-D4_bonds_to_the_centre_Å": {"O of HO₂": [2.265, 2.272], "H₂O": [2.385, 2.424, 2.518, 2.57, 2.687]}, "ωB97M-V_chemical_potential_less_that_with_no_outer_waters_kJ_per_mol": -44.5}]}, {"species": "HO₂⁻", "spin": "singlet", "the_ligands'_movable_protons_are_on": {"O": 1}, "most_positive_proton": {"on": "O", "ωB97M-V_charge_e": 0.394, "B3LYP-D4_bond_length_Å": 0.971}, "ωB97M-V_most_negative_donor's_charge_e": -0.85, "ωB97M-V_levels_eV": {"highest filled": -8.121, "lowest empty": 1.699}, "ωB97M-V_dipole_D": 3.72, "ωB97M-V_SMD_solvation_energy_kJ_per_mol": -365.7, "CCSD_T1_diagnostic": 0.021, "B3LYP-D4_zero_point_energy_kJ_per_mol": 34.9, "symmetry_number": 1, "searched": {"relaxations by the learned potential": 88, "constitutions ranked by DFT": 1, "forms that DFT began to relax": 3}, "its_clusters_with_outer_waters": [{"hydrogen_bonds_given_to_the_outer_waters": 1, "hydrogen_bonds_taken_from_them": 5, "ωB97M-V_charge_on_them_e": -0.4, "ωB97M-V_chemical_potential_less_that_with_no_outer_waters_kJ_per_mol": -34.4}, {"hydrogen_bonds_given_to_the_outer_waters": 1, "hydrogen_bonds_taken_from_them": 5, "ωB97M-V_charge_on_them_e": -0.4, "ωB97M-V_chemical_potential_less_that_with_no_outer_waters_kJ_per_mol": -32.3}, {"hydrogen_bonds_given_to_the_outer_waters": 1, "hydrogen_bonds_taken_from_them": 4, "ωB97M-V_charge_on_them_e": -0.36, "ωB97M-V_chemical_potential_less_that_with_no_outer_waters_kJ_per_mol": -36.6}]}, {"species": "[Cd(HO₂)₃(H₂O)₂]⁻", "spin": "singlet", "coordination_number": 5, "shape": "distorted trigonal bipyramidal", "opposite_each_other": ["H₂O and O of HO₂"], "bonds_to_the_centre": [{"donor": "O of HO₂", "B3LYP-D4_lengths_Å": [2.218, 2.222, 2.245], "ωB97M-V_bond_orders": [0.19, 0.18, 0.17]}, {"donor": "H₂O", "B3LYP-D4_lengths_Å": [2.407, 2.494], "ωB97M-V_bond_orders": [0.08, 0.07]}], "ωB97M-V_charges_e": {"Cd": 1.54, "HO₂, on average": -0.82, "H₂O, on average": -0.05}, "the_ligands'_movable_protons_are_on": {"O": 3}, "most_positive_proton": {"on": "O", "ωB97M-V_charge_e": 0.419, "B3LYP-D4_bond_length_Å": 0.97}, "ωB97M-V_levels_eV": {"highest filled": -8.752, "lowest empty": 0.772}, "ωB97M-V_dipole_D": 8.57, "ωB97M-V_SMD_solvation_energy_kJ_per_mol": -330.6, "CCSD_T1_diagnostic": 0.0158, "B3LYP-D4_zero_point_energy_kJ_per_mol": 255.7, "symmetry_number": 1, "searched": {"relaxations by the learned potential": 660, "constitutions ranked by DFT": 67, "forms that DFT began to relax": 22}, "other_forms": [{"form": "[Cd(HO₂)₂(H₂O₂)(OH)(H₂O)]⁻", "spin": "singlet", "shape": "trigonal bipyramidal", "donors": {"O of HO₂": 2, "OH of H₂O₂": 1, "OH": 1, "H₂O": 1}, "the_ligands'_movable_protons_are_on": {"O": 3, "O, bound to the centre": 1}, "free_energy_above_it_with_no_outer_waters_kJ_per_mol": {"ωB97M-V": -1.7, "PBE0-D3(BJ)": -3.6, "r²SCAN-D4": -3.5, "LC-ωPBE-D3(BJ)": -4.1}}, {"form": "[Cd(HO₂)₃(H₂O)]⁻", "spin": "singlet", "shape": "tetrahedral", "donors": {"O of HO₂": 3, "H₂O": 1}, "the_ligands'_movable_protons_are_on": {"O": 3}, "free_energy_above_it_with_no_outer_waters_kJ_per_mol": {"ωB97M-V": 1.1, "PBE0-D3(BJ)": -1.3, "r²SCAN-D4": 4.9, "LC-ωPBE-D3(BJ)": -4.3}}], "B3LYP-D4_harmonic_wavenumbers_cm⁻¹": "12 26 45 47 57 72 81 139 157 158 160 218 242 245 256 275 297 320 351 359 372 406 483 586 766 802 841 891 894 896 1266 1270 1272 1591 1597 3356 3439 3483 3736 3738 3741 3805", "B3LYP-D4_atoms_Å": "Cd 0.000 0.000 0.000; O 0.293 -0.421 -3.026; O -0.800 -0.301 -2.051; O -1.821 0.297 1.279; O -2.115 1.729 1.422; O 1.060 -1.539 1.195; O 2.247 -2.017 0.477; O 0.294 2.348 0.439; O 2.198 0.153 -1.167; H 0.150 0.349 -3.603; H -2.827 1.874 0.775; H 1.928 -2.821 0.033; H -0.621 2.419 0.813; H 0.282 2.864 -0.382; H 1.742 -0.098 -2.004; H 2.456 -0.696 -0.739", "forms_compared_with_outer_waters": {"about": "Each is from its own search, and as DFT left it. Their free energies are by ωB97M-V and the learned potential's vibrations, and are unsure by about 10 kJ/mol. ", "forms": [{"form": "[Cd(HO₂)₃(H₂O)₂]⁻", "spin": "singlet", "shape": "trigonal bipyramidal", "donors": {"O of HO₂": 3, "H₂O": 2}, "the_ligands'_movable_protons_are_on": {"O": 3}, "free_energy_kJ_per_mol": 0}, {"form": "[Cd(HO₂)₂(H₂O₂)(OH)(H₂O)₂]⁻", "spin": "singlet", "shape": "octahedral", "donors": {"O of HO₂": 2, "OH of H₂O₂": 1, "OH": 1, "H₂O": 2}, "the_ligands'_movable_protons_are_on": {"O": 3, "O, bound to the centre": 1}, "free_energy_kJ_per_mol": 6}]}, "its_clusters_with_outer_waters": [{"hydrogen_bonds_given_to_the_outer_waters": 4, "hydrogen_bonds_taken_from_them": 8, "ωB97M-V_charge_on_them_e": -0.35, "B3LYP-D4_bonds_to_the_centre_Å": {"O of HO₂": [2.208, 2.255, 2.258], "H₂O": [2.352, 2.463]}, "ωB97M-V_chemical_potential_less_that_with_no_outer_waters_kJ_per_mol": -39.1}], "the_first_cluster's_B3LYP-D4_atoms_Å": "Cd 0.000 0.000 0.000; O -0.224 -0.500 -3.043; O -1.059 -0.700 -1.863; O -1.814 0.690 1.154; O -2.264 1.982 0.636; O 1.096 -1.540 1.142; O 2.047 -2.214 0.259; O 0.333 2.328 0.034; O 1.968 -0.179 -1.469; H -0.434 0.434 -3.320; H -2.568 1.758 -0.290; H 1.527 -3.007 -0.052; H -0.610 2.550 0.224; H 0.587 2.777 -0.812; H 1.396 -0.397 -2.242; H 2.195 -1.034 -1.024; O -0.588 1.457 3.442; H 0.262 1.826 3.146; H -1.041 1.171 2.603; O 4.274 3.008 0.665; H 4.399 3.969 0.657; H 3.496 2.855 1.259; O -1.431 -3.318 -2.022; H -1.330 -2.328 -1.892; H -1.227 -3.419 -2.972; O 2.719 -0.196 2.694; H 2.103 -0.737 2.102; H 3.614 -0.410 2.390; O 1.227 3.389 -2.288; H 1.362 4.346 -2.351; H 2.135 2.978 -2.198; O 3.512 2.078 -1.839; H 3.060 1.219 -1.675; H 3.799 2.397 -0.950; O 2.059 2.394 2.180; H 1.451 2.383 1.405; H 2.307 1.447 2.337; O -2.862 1.265 -1.902; H -2.354 1.846 -2.500; H -2.285 0.449 -1.891; O 0.579 -4.323 -0.534; H -0.159 -3.984 -1.114; H 1.082 -4.934 -1.092; O -0.745 2.093 -3.638; H -0.008 2.614 -3.232; H -0.759 2.339 -4.575; O -3.559 -1.224 0.538; H -2.938 -0.484 0.795; H -4.054 -1.425 1.344; O -0.681 -2.652 -4.724; H 0.187 -2.965 -5.021; H -0.489 -1.837 -4.203"}], "run_times": ["a search by a learned potential (OrbMol-v2, with a cheap continuum), with single points by B3LYP-D4 in C-PCM water in PySCF, 3 runs (3 to 19 atoms): 18 to 297 s each on 8 vCPUs (AMD EPYC, Intel Xeon).", "relaxation of the likeliest forms by B3LYP-D4 in C-PCM water, in PySCF, 6 runs (16 to 22 atoms): 338 to 1,007 s each on 8 vCPUs (AMD EPYC, Intel Xeon).", "a search by a learned potential (OrbMol-v2, with a cheap continuum), with single points and forces by B3LYP-D4 in C-PCM water in PySCF, 2 runs (19 to 22 atoms): 356 to 762 s each on 8 vCPUs (AMD EPYC, Intel Xeon).", "relaxation of the likeliest forms by B3LYP-D4 in C-PCM water, in PySCF, 2 runs (3 atoms): 17 to 31 s each on 4 vCPUs (AMD EPYC).", "vibrations by B3LYP-D4 in C-PCM water, in PySCF, 2 runs (3 atoms): 5 to 7 s each on 4 vCPUs (AMD EPYC).", "def2-TZVPD single points in PySCF, in four functionals in SMD water, and in ωB97M-V also in C-PCM and a vacuum, 21 runs (3 to 19 atoms): 11 to 516 s each on 4 vCPUs (AMD EPYC, Intel Xeon).", "vibrations by B3LYP-D4 in C-PCM water, in PySCF, 6 runs (13 to 19 atoms): 168 to 382 s each on 16 vCPUs (AMD EPYC, Intel Xeon).", "a search for forms with more bound waters by a learned potential (OrbMol-v2, with a cheap continuum), with single points by B3LYP-D4 in C-PCM water in PySCF, 2 runs (22 atoms): 70 to 99 s each on 8 vCPUs (AMD EPYC).", "a search of outer waters by a learned potential (OrbMol-v2, with a cheap continuum), 8 runs (39 to 58 atoms): 526 to 1,227 s each on 32 vCPUs (AMD EPYC).", "relaxation with outer waters by B3LYP-D4 in C-PCM water, in PySCF, 8 runs (39 to 58 atoms): 289 to 1,153 s each on 16 vCPUs (AMD EPYC, Intel Xeon).", "def2-TZVPD single points in PySCF, in three functionals in SMD water, 2 runs (55 to 58 atoms): 713 to 838 s each on 32 vCPUs (AMD EPYC).", "def2-TZVPD single points in PySCF, in three functionals in SMD water, 3 runs (52 atoms): 870 to 1,252 s each on 16 vCPUs (AMD EPYC).", "vibrations with outer waters by B3LYP-D4 in C-PCM water, in PySCF, 8 runs (39 to 58 atoms): 663 to 2,920 s each on 32 vCPUs (AMD EPYC, Intel Xeon).", "def2-TZVPD single points in PySCF, in three functionals in SMD water, 3 runs (39 atoms): 1,070 to 1,214 s each on 8 vCPUs (AMD EPYC).", "a search by a learned potential (OrbMol-v2, with a cheap continuum), with single points by B3LYP-D4 in C-PCM water in PySCF (19 atoms): 234 s on 16 vCPUs (AMD EPYC).", "a search by a learned potential (OrbMol-v2, with a cheap continuum), with single points and forces by B3LYP-D4 in C-PCM water in PySCF, 2 runs (22 atoms): 250 to 602 s each on 16 vCPUs (AMD EPYC)."]}